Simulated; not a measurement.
{"formula": "PtSe2", "space_group": "P-3m1", "property": "relaxed structure and ground state", "method": {"name": "B3LYP", "program": "dft", "in_general": "The crystal is relaxed with density functional theory in a plane-wave PAW code, using B3LYP, a hybrid functional that was fitted to molecules, with a fifth of exact exchange, with spin. DFT starts from a learned potential's guess (PET-MAD or PET-OMat) where that lies near the starting structure, and from the starting structure too where the guess goes far. A few collinear magnetic orders are tried wherever a moment survives, and the relaxation keeps the starting symmetry unless such an order lowers it. All this is at 0 K, for perfectly ordered crystals, without zero-point energy, spin–orbit coupling, a Hubbard U or long-range dispersion forces. Here r²SCAN relaxes each crystal first and searches its magnetic orders. B3LYP then relaxes it again on a coarser k-mesh, and its energy is corrected to the usual mesh by the change that r²SCAN shows between the two. In HSE06, where we tested it, that leaves an error of about 2 meV per atom in an insulator, and up to 20 in a metal. Where both functionals give a crystal no moments and a gap of over 0.15 eV, and r²SCAN shows that the coarser mesh displaces its structure, that is corrected in the same way."}, "caution": "Some of these results are doubtful; see the notes after them.", "values": {"volume_Å3_per_atom": 40.32, "density_g_per_cm3": 4.85, "formation_energy_eV_per_atom": -0.468, "band_gap_eV": 2.24, "least_direct_gap_eV": 2.44, "magnetic_order": "none"}, "structure": {"cell": {"a": 3.757, "c": 9.894}, "sites": [["Pt", "1a", 0, 0, 0], ["Se", "2d", "1/3", "2/3", 0.1335]], "relaxed_in": "B3LYP", "starting_structure": "a measured one from the Crystallography Open Database", "before_relaxation": {"space_group": "P-3m1", "cell": {"a": 3.731, "c": 5.072}, "sites": [["Pt", "1a", 0, 0, 0], ["Se", "2d", "1/3", "2/3", 0.25]]}}, "measured": ["The calculation began from the structure of COD 1539198 (Zeitschrift für Physikalische Chemie, Abteilung B: Chemie der Elementarprozesse, Aufbau der Materie 2, 349, 1929)."], "notes_on_the_results": {"notes": ["Relaxed PtSe₂: space group P-3m1, 3 atoms in the primitive cell, 40.32 Å³ per atom, 4.85 g/cm³", "Neighbours: Pt has 6 Se at 2.54 Å [PtSe₆ octahedron, angles 85 to 95°]. Se has 3 Pt at 2.54 Å. The shortest Pt–Pt distance is 3.76 Å.", "The strongest bonds, judged by their lengths, form layers, and the shortest contact between those is Se–Se at 7.57 Å.", "Formation energy: −0.468 eV per atom, from fcc Pt (space group Fm-3m, ferromagnetic in the lowest state that our search found in B3LYP, unlike the real metal) and trigonal Se (space group P3_121).", "Magnetism: no moments. No lower state with moments came from a search in r²SCAN, or from a start with high spins in B3LYP.", "r²SCAN had relaxed the crystal to 23.26 Å³ per atom.", "Band gap (B3LYP): 2.24 eV, indirect, from Γ to a point near k = (0, 0.23, 0.32). The least direct gap is 2.44 eV, at a point near k = (0.02, 0.21, 0.24). On this structure r²SCAN's gap is 1.56 eV, and its least direct gap is 1.70 eV. Here k is in the reciprocal axes of the conventional cell."], "on_the_method": {"caveats": ["Its layers, chains or molecules are all but unbound in this functional, so its volume probably depends on where the relaxation stopped."]}}, "run_times": {"this_calculation": ["r²SCAN single point, 4 runs (3 atoms): from 3 s (72 k-points) to 5 s (400 k-points) on 4 vCPUs (AMD EPYC), summing to 16 s.", "r²SCAN relaxation, 3 runs (3 atoms): from 5 s (288 k-points, 2 steps) to 23 s (288 k-points, 10 steps) on 4 vCPUs (AMD EPYC), summing to 43 s.", "B3LYP single point, 4 runs (3 atoms, 144 k-points): from 7 s to 27 s (spin-polarised) on 16 vCPUs, summing to 60 s.", "PBEsol+U single point (3 atoms, 36 k-points, spin-polarised): 2 s on 4 vCPUs (AMD EPYC).", "B3LYP relaxation, 2 runs (3 atoms): 16 s (72 k-points, 2 steps) and 9.8 min (144 k-points, 29 steps) on 16 vCPUs (AMD EPYC).", "r²SCAN single point with band energies, 4 runs (3 atoms, 72 k-points): from 4 s (bands at 75 k-points) to 6 s (bands at 100 k-points) on 4 vCPUs (AMD EPYC), summing to 19 s.", "B3LYP single point with band energies (3 atoms, 72 k-points, bands at 4 k-points): 19 s on 16 vCPUs (Intel Xeon).", "Together these used 3.1 vCPU-hours."]}}